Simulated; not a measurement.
{"formula": "KCdZn2(BO3)2F", "space_group": "P-31c", "property": "surface energy and band edges", "of": {"face": "(1 0 -1 0)", "termination": "Zn2F (out of Zn2B2O2F), with 2 O at 0.23 Å, B2O2 (out of Zn2B2O2F) at 1.48 Å and 2 O at 2.61 Å beneath it as cut"}, "method": {"name": "r²SCAN on a slab, with HSE06 for the band edges that are marked so", "program": "dft", "known_error": "In our tests on ten faces, ionisation energies were on average 0.4 eV off in HSE06 and 0.8 in r²SCAN, and up to 1.1 and 1.7 too low (MgO), and seven faces' affinities 0.3 and 0.4 eV off on average, and up to 0.9 and 1.2; the surface energy is untested."}, "notes": ["The band edges are the crystal's own, and leave out the face's states in the gap.", "The cut isn't flat, but goes round some atoms.", "The cut breaks 5.3 Cd–O (2.30 Å), 5.3 K–F (2.90 Å), 5.3 K–O (2.94 Å) and 5.3 Zn–O (1.92 Å) bonds per nm², for the two new faces together.", "The slab is bare and stoichiometric. A learned potential (PET-OMat) chose its cut and starting positions, from which r²SCAN relaxed it, with its middle held. A reconstruction may have been missed.", "The remaining notes are on the crystal's structure and ground state.", "The gap in r²SCAN is typically 20 to 30% too narrow, by our tests."], "structure": {"cell": {"a": 5.026, "c": 15.094}, "sites": [["K", "2a", 0, 0, 0.25], ["Cd", "2b", 0, 0, 0], ["Zn", "4f", "1/3", "2/3", 0.1165], ["B", "4f", "1/3", "2/3", 0.5953], ["O", "12i", 0.0671, 0.3856, 0.5956], ["F", "2c", "1/3", "2/3", 0.25]], "relaxed_in": "r²SCAN", "starting_structure": "a measured one from the Crystallography Open Database", "slab": {"atoms": 130, "thickness_A": 21.8, "surface_cell": {"a": 5.03, "b": 15.09, "gamma": 90.0}}}, "values": {"surface_energy_J_per_m2": 0.95, "ionisation_energy_eV": 6.39, "electron_affinity_eV": 3.0, "ionisation_energy_hse06_eV": 7.2, "electron_affinity_hse06_eV": 2.56, "gap_at_face_eV": 3.03, "filled_surface_states_above_valence_top_eV": 0.36, "tensile_surface_stress_averaged_over_directions_N_per_m": 0.6, "outer_atoms_move_out_from_slab_middle_A": {"Zn": -0.43, "F": -0.37}}, "ground_state": {"method": "r²SCAN", "program": "dft", "energy_above_hull_meV_per_atom": 0, "magnetic_order": "none"}, "run_times": {"this_property": ["The learned potential PET-OMat, first guess at the structure, which DFT may not use (26 atoms): 8 s on 4 vCPUs (Intel Xeon).", "The learned potential PET-OMat, screening and relaxations of candidate slabs, 5 runs: from 7 s (at most 128 atoms) to 15 min (at most 200 atoms, 8 faces) on 16 vCPUs (AMD EPYC), summing to 32 min.", "r²SCAN single point, 11 runs: from 9 s (52 atoms, 16 k-points, cell with vacuum) to 1.8 min (130 atoms, 6 k-points, cell with vacuum) on 16 vCPUs, summing to 7.8 min.", "r²SCAN single point, 6 runs: from 12 s (26 atoms, 32 k-points) to 37 s (52 atoms, 6 k-points, cell with vacuum) on 4 vCPUs, summing to 2.2 min.", "r²SCAN relaxation in a fixed cell, 8 runs (cell with vacuum): from 8 s (26 atoms, 16 k-points, 5 steps) to 99 s (182 atoms, 4 k-points, 7 steps) on 16 vCPUs, summing to 6.3 min.", "r²SCAN single point with band energies, 4 runs (cell with vacuum): from 27 s (52 atoms, 16 k-points, bands at 14 k-points) to 2.8 min (104 atoms, 12 k-points, bands at 22 k-points) on 16 vCPUs, summing to 7.3 min.", "r²SCAN single point with band energies (26 atoms, 32 k-points, bands at 1 k-point): 12 s on 4 vCPUs (Intel Xeon).", "HSE06 single point with band energies (26 atoms, 32 k-points, bands at 1 k-point): 36 s on 16 vCPUs (AMD EPYC).", "HSE06 single point, 4 runs (cell with vacuum): from 43 s (26 atoms, 9 k-points) to 2.7 min (130 atoms, 2 k-points) on 16 vCPUs, summing to 5.7 min.", "Together these used 16 vCPU-hours.", "These runs were for 4 cuts of its faces together."]}}